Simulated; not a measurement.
{"formula": "Rb2AuSbS4", "space_group": "Pbcm", "property": "band gap under pressure", "method": {"name": "r²SCAN+rVV10, from cells of slightly less and more volume with the shape and atoms relaxed, at 0 K", "program": "dft", "known_error": "In our tests of r²SCAN on nine mostly stiff crystals without moments, the gap's dE/d ln V was on average 1.0 eV from the measured one and its dE/dP 7 meV per GPa, though a soft crystal's error per GPa can be many times that."}, "notes": ["The slopes leave out spin–orbit coupling, which can change them.", "The remaining notes are on the crystal's structure and ground state.", "The gap in r²SCAN+rVV10 is typically 20 to 30% too narrow, by our tests."], "caution": "Some of these results are doubtful; see the notes after them.", "structure": {"cell": {"a": 6.699, "b": 20.055, "c": 7.159}, "sites": [["Rb", "4d", 0.0959, 0.17, 0.25], ["Rb", "4d", 0.3014, 0.488, 0.25], ["Au", "4c", 0.6019, 0.25, 0], ["Sb", "4d", 0.2058, 0.8902, 0.25], ["S", "4d", 0.0997, 0.3373, 0.25], ["S", "4d", 0.1962, 0.0058, 0.25], ["S", "8e", 0.3957, 0.636, 0.0214]], "relaxed_in": "r²SCAN+rVV10", "starting_structure": "a calculated one from the Materials Project"}, "values": {"gap_slope_with_pressure_meV_per_GPa": -124, "gap_slope_with_log_volume_eV": 2.18, "least_direct_gap_slope_with_log_volume_eV": 1.83, "hydrostatic_bulk_modulus_GPa": 17.6}, "ground_state": {"method": "r²SCAN+rVV10", "program": "dft", "energy_above_hull_meV_per_atom": 10, "band_gap_eV": 1.74, "band_gap_with_spin_orbit_eV": 1.7, "magnetic_order": "none"}, "notes_on_the_results": {"notes": ["With 2% less and more volume (steps of 0.02 in ln V), and the shape and atoms relaxed, the pressure changes by +0.37 and −0.33 GPa, which is a bulk modulus of 17.6 GPa. Each 1% of volume changes a by 0.45%, b by 0.23% and c by 0.32%.", "The r²SCAN+rVV10 gap changes by −44 meV when squeezed and by +43 meV when stretched, so dE/d ln V is 2.18 eV and dE/dP is −123.9 meV per GPa.", "The least direct gap changes by −37 meV when squeezed and by +36 meV when stretched, so its dE/d ln V is 1.83 eV and its dE/dP is −103.9 meV per GPa.", "Its elastic constants didn't settle whether the structure is mechanically stable, and these results are for it with its symmetry kept."]}, "run_times": {"this_property": ["r²SCAN+rVV10 relaxation in a fixed cell, 6 runs (32 atoms, 50 k-points): from 27 s (1 step) to 1.9 min (6 steps) on 16 vCPUs (Intel Xeon), summing to 7.2 min.", "r²SCAN+rVV10 single point with band energies, 3 runs (32 atoms, 12 k-points, bands at 33 k-points): 42 to 46 s each on 16 vCPUs (Intel Xeon), summing to 2.2 min.", "Together these used 2.5 vCPU-hours."]}}